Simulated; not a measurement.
{"formula": "Cs3Rb2KI6", "space_group": "C2/m", "property": "spin–orbit splittings at the band edges", "method": {"name": "r²SCAN with spin–orbit coupling", "program": "dft", "known_error": "In our tests on 11 semiconductors with no atom heavier than tellurium, r²SCAN's split-off energies were typically 5% under the measured ones (in Carrier and Wei, arXiv:cond-mat/0403409), while its gaps are usually too narrow, and its spin splittings have had only one test against measurement (Sakano et al., arXiv:1205.3005)."}, "notes": ["The bands, and so the gap, were made self-consistent with spin–orbit coupling, with no atom moved.", "The crystal has an inversion, which with time reversal keeps every level twofold, so no band's spins are split.", "The remaining notes are on the crystal's structure and ground state.", "The gap of a halide in r²SCAN+rVV10 is typically 25 to 35% too narrow, by our tests.", "With spin–orbit coupling a gap in r²SCAN+rVV10 is usually too narrow, so it needn't be nearer the real one than the gap without."], "caution": "Some of these results are doubtful; see the notes after them.", "values": {"r²SCAN_gap_without_the_coupling_eV": 4.53, "r²SCAN_gap_with_the_coupling_eV": 4.23, "valence_top_at": "Γ", "conduction_bottom_at": "Γ", "valence_spin_splitting_meV": 0, "valence_spin_splitting_coefficient_α_eV_Å": 0, "conduction_spin_splitting_meV": 0, "conduction_spin_splitting_coefficient_α_eV_Å": 0}, "structure": {"cell": {"a": 22.972, "b": 5.241, "c": 10.556, "beta": 103.82}, "sites": [["Cs", "2a", 0, 0, 0], ["Cs", "4i", 0.3319, 0, 0.6651], ["Rb", "4i", 0.3346, 0, 0.1678], ["K", "2c", 0, 0, 0.5], ["I", "4i", 0.1597, 0, 0.5898], ["I", "4i", 0.1704, 0, 0.0754], ["I", "4i", 0.498, 0, 0.2667]], "relaxed_in": "r²SCAN+rVV10", "starting_structure": "a calculated one from the Alexandria database"}, "ground_state": {"method": "r²SCAN+rVV10", "program": "dft", "energy_above_hull_meV_per_atom": 25, "magnetic_order": "none"}, "notes_on_the_results": {"notes": ["Without the coupling, the valence edge at Γ has three levels within 11 meV. With it, the second pair of levels there lies 8.0 meV lower than the first, and the third 154 meV lower. The closest fit to one threefold level has a split-off energy of 150 meV. That doesn't count as a value, since without the coupling another level lies only 126 meV beyond them, and may be among those pairs.", "Without the coupling, the conduction edge isn't a threefold level that lies clear of the other bands, so it gets no split-off energy."]}, "run_times": {"this_property": ["r²SCAN single point (12 atoms, 25 k-points): 16 s on 4 vCPUs (Intel Xeon).", "r²SCAN single point (12 atoms, 80 k-points): 13 s on 16 vCPUs (Intel Xeon).", "r²SCAN single point with band energies (12 atoms, 25 k-points, bands at 49 k-points): 14 s on 16 vCPUs (Intel Xeon).", "r²SCAN single point with band energies (12 atoms, 25 k-points, bands at 5 k-points): 17 s on 4 vCPUs (Intel Xeon).", "r²SCAN+SOC single point with band energies (12 atoms, 25 k-points, with a search for the band edges over many further k-points): 50 s on 16 vCPUs (Intel Xeon).", "Together these used 23 vCPU-minutes."]}}